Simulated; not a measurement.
{"title": "Ligand's decomposition on a metal, on bare Ta(110): first NMe₂ is adsorbed alone; and in this step it breaks at its N–C bond", "sort": "ligand's decomposition on a metal", "process": "Steps of this sort occur in chemical vapour and atomic layer deposition. These molecules and this surface are one of many combinations that were calculated for comparison, and need not be a working process.", "equation": "NMe₂* → NMe* + CH₃*", "notation": "A star marks what is bound to the surface.", "surface": "bare Ta(110), carrying the product of HNMe₂ → NMe₂* + H", "molecules": ["HNMe₂, dimethylamine"], "series": [{"series": "on several surfaces: first NMe₂ is adsorbed alone; and in this step it breaks at its N–C bond", "what_changes": "the surface", "here": "bare Ta(110)"}], "method": {"slab": "The slab was cut from the bulk crystal, with 4 atomic layers. The lowest 2 are held at the bulk's places. The cell has r²SCAN+rVV10's own lattice constants. For this record DFT relaxed all but the 32 held atoms of the slab's 73 (Ta₆₄C₂H₆N), in a periodic cell of 11.41 by 11.41 Å at 109° (1.23 nm²) that is 22.5 Å high.", "dft": "Plane-wave PAW DFT in our DFT code, with a cutoff of 510 eV (around which the plane waves fade out), a 3×3 mesh of k-points shifted from Γ by 0.5 and 0.5 of a step, Gaussian smearing of 0.2 eV and a dipole correction. Structures were converged on r²SCAN+rVV10's own forces, to 0.03 eV/Å unless a doubt says otherwise, by our optimiser, in which a learned potential only chooses the next point. Each energy is then a single point with a search for lower electronic states, magnetic ones included. The values in rev-vdW-DF2 and RPBE are such single points on r²SCAN+rVV10's structures, and not those methods' own minima or saddles. RPBE has no dispersion term, so can put a state that dispersion binds, as it does a large adsorbed molecule, far too high.", "search": "Paths were searched with the potential PET-MAD (PET-MAD-S 1.6, learned from r²SCAN without spin), with D3(BJ) added. From 6 choices of reacting atoms it relaxed 224 poses with the bonds half made, tried to climb from 34 of them to saddles, and drove the bonds from 20 other starts, and found 20 paths, repeats included. The choices were of these sorts: with the ligand's C brought to a Ta atom bonded to one N and ten Ta; with the ligand's C brought to a Ta atom bonded to ten Ta. A second learned potential made 169 further searches for saddles. 7 of the lowest paths were then tried in DFT. The record gives one that runs downhill from the gas if there is one, and otherwise the lowest, preferring those without side reactions. Each saddle has a negative curvature in DFT, and was followed down on both sides. A lower path, or another reaction altogether, may exist.", "zero_point_terms": "They are harmonic, from the vibrations of 11 atoms at and around the reacting bonds, with all the others held. Each is for r²SCAN+rVV10's own states, and needn't suit a method whose value is between others.", "warnings": "The optimiser's points go through the program's interface for dynamics, which can warn of a trajectory's energy whenever the search jumps to an unrelated structure. A real change of electronic state at a given structure shows against its single point, and is then listed as a doubt."}, "known_errors": ["This sort of step hasn't been checked against measurements. Where 17 of our saddles' energies from the gas were set against experiments, mostly for small molecules on silicon and metals, r²SCAN+rVV10 was off by 0.38 eV on average (70% of their mean size), and too low in 16. On the same structures the error was 0.30 eV (55%) in rev-vdW-DF2, 0.28 eV (51%) in RPBE.", "In 97 random steps of this kind, searched with one potential, a second search with twice the tries found a path more than 0.1 eV lower, or one with no barrier, in 16, where barriers averaged 0.9 eV. Three slower ones hadn't ended, and neither search can find a mechanism that wasn't among its routes.", "On our structures, mostly of non-metals, VASP's single points repeated 133 of r²SCAN+rVV10's barriers to 0.008 eV on average (1% of their mean size), and 159 reaction energies to 0.012 eV (1%). A finer k-mesh moved such values by under 0.01 eV on average (under 1%), and by 0.17 eV at most.", "Energies are electronic ones, extrapolated to no smearing, with no zero-point, thermal or entropy terms and no spin–orbit coupling. They hold for this slab and coverage, and the slab's size wasn't varied for this case."], "doubts": ["Some of these results are doubtful; see the notes after them."], "reacting_bonds": {"site_and_mechanism": "with the ligand's C brought to a Ta atom bonded to one N and ten Ta", "bonds_to_break": ["N66–C67"], "pairs_that_the_search_drew_together": ["C67–Ta62"], "bonds_free_to_break_or_stay": ["N66–Ta50", "N66–Ta62"]}, "outcome": "One saddle was found on the path.", "values": [{"quantity": "barrier, with further reactions", "definition": "The energy of the saddle less that of the path's start. It isn't that of the equation as written, since other bonds have changed too (in the saddle, C67–H72 parted; in the path's start, C67–H71 and C67–H72 parted).", "eV": {"r²SCAN+rVV10": 0.95, "rev-vdW-DF2": 0.88, "RPBE": 0.81}, "agreement": "The slab's 2 methods with dispersion span 0.07 eV, or 7% of r²SCAN+rVV10's value.", "zero_point_term_to_add_eV": {"r²SCAN+rVV10": 0.0}}, {"quantity": "reverse barrier, with further reactions", "definition": "The energy of the saddle less that of the path's end. It isn't that of the equation as written, since other bonds have changed too (in the saddle, C67–H72 parted; in the path's end, C67–H72 parted).", "eV": {"r²SCAN+rVV10": 2.12, "rev-vdW-DF2": 1.95, "RPBE": 1.99}, "agreement": "The slab's 2 methods with dispersion span 0.17 eV, or 8% of r²SCAN+rVV10's value.", "zero_point_term_to_add_eV": {"r²SCAN+rVV10": 0.03}}, {"quantity": "reaction energy, with further reactions", "definition": "The energy of the path's end less that of the surface before the step. It's negative where the step releases energy. The product is the minimum in which this path ends, and may not be the lowest. It isn't that of the equation as written, since other bonds have changed too (in the path's end, C67–H72 parted).", "eV": {"r²SCAN+rVV10": -3.27, "rev-vdW-DF2": -2.78, "RPBE": -2.68}, "agreement": "The slab's 2 methods with dispersion agree on the sign, and span 0.49 eV, or 15% of r²SCAN+rVV10's value. RPBE, without dispersion, has the same sign as r²SCAN+rVV10.", "zero_point_term_to_add_eV": {"r²SCAN+rVV10": -0.26}}, {"quantity": "reaction energy to the lowest product found", "definition": "The same equation's energy, to the lowest product of a separate search over sites and conformers, which a learned potential proposed and DFT relaxed. No path to that product was calculated. This case's series take this value. Its route or site, before it relaxed: with the ligand's C brought to a Ta atom bonded to one N and ten Ta. In it N66 is bonded to C65, Ta62, Ta51, Ta63 and Ta50; C67 is bonded to H71, H73, H72, Ta49, Ta61 and Ta50.", "eV": {"r²SCAN+rVV10": -2.48, "rev-vdW-DF2": -2.16, "RPBE": -2.11}, "agreement": "The slab's 2 methods with dispersion agree on the sign, and span 0.32 eV, or 13% of r²SCAN+rVV10's value. RPBE, without dispersion, has the same sign as r²SCAN+rVV10."}], "notes": ["No rate is given, since the barrier or the vibrations that were calculated don't support one."], "states": {"about": "All of these are r²SCAN+rVV10's, unless a key names another method. An atom's number is its place in the cell, and a bonded neighbour is any atom within about 1.3 times the sum of the covalent radii, which at a saddle can be a mere contact. Energies count from the surface before the step, with any arriving gas far away. An imaginary wavenumber is from DFT's curvature along a direction that the optimiser's model gave, so its size is a lower limit. Stiff vibrations are the harmonic ones above 1300 cm⁻¹, of the atoms around the reacting bonds alone. A d band's centre is taken from 10 eV below the Fermi level to 5 eV above. The dipole is the whole cell's, and is positive where its positive end is on top.", "in_order": [{"state": "the surface before the step", "is": "a minimum", "energy_eV": 0.0, "lengths_Å": {"N66–C67": 1.48, "C67–Ta62": 3.22, "N66–Ta50": 2.23, "N66–Ta62": 2.23}, "bonded_neighbours_Å": {"Ta50": "N66 2.23, 10 Ta at 2.83 to 3.44", "Ta62": "N66 2.23, 10 Ta at 2.83 to 3.44", "N66": "C67 1.48, C65 1.48, Ta50 2.23, Ta62 2.23", "C67": "H72 1.10, H73 1.10, H71 1.11, N66 1.48"}, "bader_charges_e": {"Ta50": 0.28, "Ta62": 0.29, "N66": -1.27, "C67": 0.32}, "work_function_eV": 4.31, "d_band_centres_from_the_fermi_level_eV": {"Ta50": 0.56, "Ta62": 0.56}, "dipole_e_Å": 0.49}, {"state": "the path's start", "is": "a minimum", "energy_eV": -2.1, "lengths_Å": {"N66–C67": 1.42, "C67–Ta62": 2.19, "N66–Ta50": 2.26, "N66–Ta62": 2.3}, "stiff_vibrations_per_cm": [1436, 1449, 1484, 1537, 2973, 3043, 3054, 3099], "bonded_neighbours_Å": {"Ta50": "H71 1.97, N66 2.26, C67 2.30, 10 Ta at 2.79 to 3.46", "Ta62": "C67 2.19, N66 2.30, 10 Ta at 2.75 to 3.46", "N66": "C67 1.42, C65 1.48, Ta50 2.26, Ta51 2.26, Ta62 2.30", "C67": "H73 1.09, N66 1.42, Ta62 2.19, Ta50 2.30, Ta61 2.37"}, "bader_charges_e": {"Ta50": 0.55, "Ta62": 0.4, "N66": -1.36, "C67": -0.39}, "work_function_eV": 4.3, "dipole_e_Å": 0.5, "other_bonds_since_the_reactants": "Ta49–H71, Ta50–C67, Ta50–H71, Ta51–N66, Ta57–H72, Ta60–H72, Ta61–C67 and Ta61–H72 formed, and C67–H71 and C67–H72 parted"}, {"state": "the saddle", "is": "a saddle", "energy_eV": -1.15, "lengths_Å": {"N66–C67": 1.83, "C67–Ta62": 2.48, "N66–Ta50": 2.25, "N66–Ta62": 2.07}, "imaginary_wavenumber_per_cm": 545, "bonded_neighbours_Å": {"Ta50": "H71 2.02, N66 2.25, C67 2.34, 10 Ta at 2.76 to 3.42", "Ta62": "N66 2.07, C67 2.48, 10 Ta at 2.84 to 3.30", "N66": "C65 1.47, C67 1.83, Ta62 2.07, Ta50 2.25, Ta51 2.42", "C67": "H73 1.09, H71 1.19, N66 1.83, Ta61 2.27, Ta50 2.34, Ta62 2.48"}, "bader_charges_e": {"Ta50": 0.32, "Ta62": 0.47, "N66": -1.25, "C67": -0.59}, "work_function_eV": 4.3, "dipole_e_Å": 0.5, "other_bonds_since_the_reactants": "Ta50–H71, Ta51–N66, Ta57–H72, Ta60–H72, Ta61–C67 and Ta61–H72 formed, and C67–H72 parted"}, {"state": "the path's end", "is": "a minimum", "energy_eV": -3.27, "lengths_Å": {"N66–C67": 3.39, "C67–Ta62": 2.58, "N66–Ta50": 3.23, "N66–Ta62": 2.12}, "bonded_neighbours_Å": {"Ta50": "H71 2.01, C67 2.22, 10 Ta at 2.79 to 3.44", "Ta62": "N66 2.12, C67 2.58, 10 Ta at 2.84 to 3.34", "N66": "C65 1.47, Ta51 2.07, Ta62 2.12, Ta63 2.17", "C67": "H73 1.10, H71 1.19, Ta61 2.16, Ta50 2.22, Ta62 2.58, Ta49 2.73"}, "bader_charges_e": {"Ta50": 0.28, "Ta62": 0.63, "N66": -1.47, "C67": -1.06}, "work_function_eV": 4.44, "dipole_e_Å": 0.41, "other_bonds_since_the_reactants": "Ta49–C67, Ta50–C67, Ta50–H71, Ta51–N66, Ta57–H72, Ta60–H72, Ta61–C67, Ta61–H72 and 1 more formed, and C67–H72 parted"}]}, "structures": {"about": "Positions in Å of the reacting groups and the atoms that hold them, with the vacuum along +z. The slab is periodic in its plane, so two bonded atoms may be printed a cell apart. The minima and saddles are r²SCAN+rVV10's.", "the path's start": "Ta49 3.96 5.21 12.84; Ta50 2.96 7.88 13.00; Ta51 1.83 10.59 12.95; Ta61 1.00 5.53 13.01; Ta62 -0.24 8.26 12.89; Ta63 -1.09 10.91 12.89; C65 1.50 9.52 15.68; N66 1.43 8.86 14.35; C67 1.17 7.47 14.37; H71 2.85 6.18 13.99; H73 1.19 7.05 15.38", "the saddle": "Ta49 3.85 5.35 12.91; Ta50 2.99 8.08 12.89; Ta51 1.89 10.66 12.94; Ta61 0.91 5.37 12.96; Ta62 -0.02 8.06 12.97; Ta63 -1.02 10.78 12.86; C65 1.47 9.26 15.69; N66 1.39 8.74 14.32; C67 1.65 6.93 14.43; H71 2.82 6.95 14.56; H73 1.37 6.78 15.47", "the path's end": "Ta49 3.80 5.40 12.92; Ta50 2.90 8.10 12.89; Ta51 1.86 10.76 12.92; Ta61 0.91 5.30 12.94; Ta62 0.05 8.08 12.99; Ta63 -1.08 10.78 12.93; C65 0.42 9.91 15.59; N66 0.46 9.82 14.13; C67 1.83 6.73 14.28; H71 2.99 6.92 14.51; H73 1.51 6.62 15.32"}, "notes_on_the_results": {"doubts": ["The prepared surface is metastable. In r²SCAN+rVV10 the step before also gave a product 2.97 eV lower, in which a further proton or ligand had moved.", "By the path's start, C67–H71 and C67–H72 parted too. The equation doesn't show that, and the energies include it.", "The path starts where C67–H71 and C67–H72 parted already. No path up to there was converged, so a higher saddle may come first.", "The barrier counts from the path's start, in which a bond has already changed, and which lies 2.10 eV below the surface from which the reaction energy counts."]}, "run_times": ["search for the lowest product with the learned potential PET-MAD and D3(BJ), 2 runs (73 to 74 atoms): 204 to 227 s each on 16 vCPUs (AMD EPYC).", "first guesses at the step's saddles with the learned potential PET-MAD and D3(BJ), 2 runs (73 to 74 atoms): 133 to 261 s each on 16 vCPUs (AMD EPYC, Intel Xeon).", "relaxations with a learned potential, and not DFT, 2 runs (73 atoms): 16 to 31 s each on one shared H100.", "checks of the proposed structures with the learned potential PET-MAD and D3(BJ), 3 runs (73 to 74 atoms): 19 to 101 s each on 8 vCPUs (AMD EPYC, Intel Xeon).", "r²SCAN+rVV10 relaxation in our DFT code, with the learned potential PET-MAD choosing the steps, 10 runs (64 to 73 atoms): 227 to 5,655 s each on 16 vCPUs (AMD EPYC, Intel Xeon, Intel Xeon Platinum 8375C).", "r²SCAN+rVV10 single point in our DFT code, with a search for lower electronic states, 13 runs (64 to 73 atoms): 1,048 to 4,864 s each on 16 vCPUs (AMD EPYC, Intel Xeon, Intel Xeon Platinum 8488C).", "r²SCAN+rVV10 relaxation of a molecule in our DFT code, with the learned potential PET-MAD choosing the steps (10 atoms): 24 s on 8 vCPUs (AMD EPYC).", "r²SCAN+rVV10 single point of a molecule in our DFT code, with a search for lower electronic states (10 atoms): 20 s on 8 vCPUs (AMD EPYC).", "search for the step's paths with the learned potential PET-MAD and D3(BJ) (73 atoms): 1,551 s on 16 vCPUs (Intel Xeon).", "searches for saddles and their ends with a learned potential, and not DFT, 3 runs (73 atoms): 12 to 339 s each on one shared H100.", "turning groups about their bonds, with no energies: 2 s on 4 vCPUs (Intel Xeon).", "r²SCAN+rVV10 search for saddles and their ends in our DFT code, with the learned potential PET-MAD choosing the steps (73 atoms): 54,361 s on 16 vCPUs (Intel Xeon).", "rev-vdW-DF2 single point in our DFT code, with a search for lower electronic states, 2 runs (73 atoms): 652 to 2,066 s each on 16 vCPUs (AMD EPYC, Intel Xeon).", "RPBE single point in our DFT code, with a search for lower electronic states, 2 runs (73 atoms): 1,057 to 1,061 s each on 16 vCPUs (AMD EPYC 9755, Intel Xeon 6975P-C).", "rev-vdW-DF2 single points on 3 structures in our DFT code, with a search for lower electronic states (73 atoms): 5,069 s on 16 vCPUs (Intel Xeon).", "RPBE single points on 3 structures in our DFT code, with a search for lower electronic states (73 atoms): 1,796 s on 16 vCPUs (AMD EPYC).", "r²SCAN+rVV10 force constants by finite differences in our DFT code, 4 runs (73 atoms): 3,123 to 10,218 s each on 16 vCPUs (AMD EPYC, Intel Xeon)."]}